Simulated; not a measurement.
{"property": "core-level binding energies and their shifts (XPS)", "surface": "bare TiN(100)", "species": "AsH3 (arsine), adsorbed whole. Its As is bonded to 1 Ti of the surface.", "structure_from": "r²SCAN+rVV10 in our DFT code relaxed it, after a search with a learned potential. It's the lowest structure found in which the adsorbate stays whole, and its reactions, which may lead lower, weren't searched for. In that functional it lies at -0.57 eV from the clean slab and the free adsorbate.", "series": ["Core levels after adsorption of the hydrides of Ge, As, Se and Br on bare TiN(100), changing the element", "Core levels after adsorption of the hydrides of group 15 on bare TiN(100), changing the element", "Core levels after adsorption of the compounds MH3 on bare TiN(100), changing the central atom M", "Core levels after adsorption of AsH3 on the metals, nitrides and oxides that meet in selective deposition, changing the surface"], "slab": "The slab was cut from the bulk crystal, with 4 atomic layers. The lowest 2 are held at the bulk's places. Here its cell has 52 Ti, 52 N, As and 3 H in all, on 1.16 nm², which makes 0.86 of the added species per nm².", "definition": "A binding energy is the energy that takes one electron out of that atom's core shell, with the other electrons relaxed and the nuclei held, as in the main line of an X-ray photoelectron spectrum (XPS). It counts from the Fermi level. For a shift from a gas, the clean face's work function is added. A shift is this line less the other, so that a positive one is a higher binding energy. Its initial-state part is the change in the depth of the shell's Kohn–Sham level without a hole, and its final-state part is the rest, which is negative where the hole is better screened. Satellites, multiplets and vibrations are left out.", "method": "Plane-wave PAW DFT in VASP 6.6.1, in r²SCAN, RPBE and PBEsol, all on that one structure, with a cutoff of 450 eV, real-space projectors, Gaussian smearing of 0.15 eV, a Γ-centred 3×3 mesh, and the Coulomb kernel cut off across the vacuum. The PAW files are Ti_sv, N_GW, As_GW and H. Each energy is the difference of two self-consistent total energies, with and without the hole (ΔSCF). The hole is spherical and has no spin, and the rest of the core is frozen. The runs have no spin. The electron goes to the Fermi level. Our own classical correction, for a charge and its mirror image with the calculated dipole, takes out the repulsion of the hole's periodic images. Charges are Bader's, from critic2, and count the hole's own. They're only a rough guide to a shift, since a hole makes its atom's basin swell, and the border between two atoms of one element moves easily. So a species' gain of Bader electrons overstates what the hole draws from the slab, most of all where its atom is bonded to the surface. A bond here is a distance within about 0.4 Å of the sum of two covalent radii.", "scale": "The calculation gives only differences, so each functional is made to match one measured line of each element, which no shift depends on: As 3d5/2 at 41.7 eV from the Fermi level in arsenic (as given by the X-Ray Data Booklet); Ti 2p3/2 at 453.8 eV from the Fermi level in titanium (as given by the X-Ray Data Booklet); N 1s at 405.52 eV in NH3 gas (as given by Jana and Herbert, 2023).", "known_errors": "Our lab check was on faces of metals, clean and with atoms or small molecules. r²SCAN missed 19 measured shifts of the substrate's own top atoms by 0.07 eV on average, or 20% of their mean size (RPBE by 0.06 eV and PBEsol by 0.06 eV), and by 0.1 at most, and had the right sign in 15 of the 15 of 0.2 eV or more. It missed 34 binding energies by 0.20 eV on average, or 0.05% (RPBE by 0.26 eV and PBEsol by 0.27 eV), and by 0.7 at most. In a change of those from one species or surface to another it missed by 0.29 eV, or 23% of the changes' mean size. That met our own marks. It had no case like this one, with such a species on this sort of substrate, so these values' errors may be larger. The scale of As and Ti is set in a metallic crystal, and carries over to other materials less well. On such scales r²SCAN's binding energies of gases were off from measurements by -0.1 to +0.1 eV for Sn, -1.2 to -0.3 eV for Ti, -1.1 to -0.3 eV for Cr, +0.3 to +0.4 eV for Fe and +0.2 to +0.9 eV for Co (at most 0.3%), and no other element was tested. A distance between such a line and another element's has that error too, and shifts between like compounds should be surer. On the molecules by which we chose the PAW files, r²SCAN's shifts differed on average from those of all-electron PySCF, whose whole core relaxes, by 0.07 eV for As (3%; 3 molecules; 0.03 eV in the final-state part alone), 0.09 eV for Ti (3%; 3 molecules; 0.10 eV in the final-state part alone) and 0.04 eV for N (1%; 8 molecules; 0.02 eV in the final-state part alone). In tests on Al, Cu or Ru, a line moved by 0.02 eV on average and 0.07 at most with the holes twice as far apart, at the same coverage (6 holes, in PBEsol); by 0.01 eV on average and 0.02 at most with a finer k-mesh (6 holes, in PBEsol); by 0.04 eV on average and 0.14 at most with a cutoff of 600 eV and exact projectors (6 holes, in r²SCAN). At the top of a tall species the holes' distance moved one by 0.11 eV. No thicker slab of a metal was tested. No shift of a surface species from a free molecule was checked against measurements, and such a one also has the error of the face's vacuum level. The lines are for this coverage, and include the field of the species in the other cells. In three PBEsol tests outside metals, a quarter of the coverage moved a line by 0.14 to 0.37 eV, or 14 to 27% of the species' change to the vacuum level. A line also depends on its structure: bonds 0.02 Å shorter moved one molecule's Hf 4f by 0.22 eV.", "substrate": {"about": "Its own lines are of a hole in a supercell of 128 atoms of the bulk crystal, at the slab's calculated lattice. The scales' crystals have lattices of their own, so even a pure metal's line can differ a little from the one that sets its scale.", "binding_energy_eV": {"Ti 2p3/2": {"r²SCAN": 454.73, "RPBE": 454.75, "PBEsol": 454.76}, "N 1s": {"r²SCAN": 397.22, "RPBE": 397.22, "PBEsol": 397.43}}, "clean_face's_work_function_eV": {"r²SCAN": 2.71, "RPBE": 2.63, "PBEsol": 2.91}, "work_function_with_the_species_in_r²SCAN_eV": 2.5}, "lines": [{"line": "As 3d5/2", "atom": "As1", "which_is": "As in AsH3, bonded to 3 H, and to Ti of the surface", "atoms_like_it_with_itself": 1, "bond_lengths_ang": {"H": [1.51, 1.51, 1.51], "surface Ti": [2.76]}, "height_over_the_clean_face's_outermost_heavy_atom_ang": 2.7, "binding_energy_eV": {"r²SCAN": 43.76, "RPBE": 43.61, "PBEsol": 43.57}, "shifts": [{"from": "free AsH3's As bonded to 3 H", "eV": {"r²SCAN": -2.48, "RPBE": -2.69, "PBEsol": -2.43}, "initial-state_part_in_r²SCAN_eV": 0.59, "final-state_part_in_r²SCAN_eV": -3.07}], "in_r²SCAN": {"bader_charge_without_and_with_the_hole_e": [0.68, 0.34], "species'_gain_of_bader_electrons_with_the_hole": 0.83, "correction_for_the_hole's_images_already_included_eV": 0.0}}, {"line": "Ti 2p3/2", "atom": "Ti2", "which_is": "surface Ti bonded to 5 N, and to As of the species", "atoms_like_it_with_itself": 1, "bond_lengths_ang": {"N": [2.06, 2.12, 2.13, 2.13, 2.13], "species As": [2.76]}, "height_over_the_clean_face's_outermost_heavy_atom_ang": -0.1, "binding_energy_eV": {"r²SCAN": 454.76, "RPBE": 454.76, "PBEsol": 454.77}, "shifts": [{"from": "the substrate's own line", "eV": {"r²SCAN": 0.03, "RPBE": 0.01, "PBEsol": 0.01}, "initial-state_part_in_r²SCAN_eV": 0.09, "final-state_part_in_r²SCAN_eV": -0.06}], "in_r²SCAN": {"bader_charge_without_and_with_the_hole_e": [1.79, 1.41], "correction_for_the_hole's_images_already_included_eV": 0.0}}], "agreement_of_the_functionals": {"shifts_whose_sign_they_agree_on": 1, "shifts_whose_sign_they_disagree_on": 0, "other_shifts_within_0.1_eV_of_zero_in_one_or_more": 1, "their_mean_span": "0.14 eV, or 11% of the shifts' mean size"}, "clean_face's_top_atoms'_binding_energies_in_r²SCAN_eV": ["Ti bonded to 5 N, 0.2 Å deep: 454.80", "Ti bonded to 6 N, 2.2 Å deep: 454.55"], "structure": {"about": "In Å, with z along the outward normal. The atoms with lines are numbered, and the rest of the species and the slab's nearest atoms follow.", "cell_ang": [[10.77, 0.0, 0.0], [0.0, 10.77, 0.0], [0.0, 0.0, 20.0]], "atoms": ["As1 0.00 0.00 0.00", "Ti2 -0.11 -0.04 -2.76", "H -1.19 -0.12 0.93", "H 0.84 -1.01 0.75", "H 0.58 1.20 0.71", "N -0.11 -0.04 -4.82", "N -2.19 -0.45 -2.67", "N -0.52 2.05 -2.67", "N 0.31 -2.12 -2.67", "N 1.98 0.38 -2.67", "Ti -2.16 -0.45 -4.81", "Ti 0.31 -2.09 -4.81", "Ti 1.95 0.38 -4.81", "Ti -0.52 2.02 -4.81", "Ti -2.60 1.63 -2.82", "Ti -1.77 -2.53 -2.82", "Ti 2.39 -1.70 -2.82", "Ti 1.56 2.46 -2.82"]}, "run_times": ["the ground state of a slab in VASP, in PBEsol and then RPBE and then r²SCAN (108 atoms): 2,965 s on 16 vCPUs (Intel Xeon).", "a core hole of a slab in VASP, in PBEsol and then RPBE and then r²SCAN, 2 runs (108 atoms): 2,408 to 2,434 s each on 16 vCPUs (AMD EPYC)."]}